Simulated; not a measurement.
{"series": "Films of Ni2ZnGe (space group Fm-3m) with diffuse faces", "what_changes": "the face and the current's direction", "about": "These values are gathered from the members' own records, and the series may have further members that aren't given here. A pair of members is compared in the methods that have both. The methods disagree on it if two put it in opposite orders, each by more than any stated margin, and it's otherwise too close to tell if one is within that margin. Signs are counted likewise. A percentage is null where the mean size is within the margin. Agreement between methods doesn't show that they're right.", "quantities": [{"quantity": "the resistivity at 10 nm and 295 K, in µΩ cm", "methods_and_checks": ["Plane-wave PAW DFT, on perfect crystals, each at its functional's own 0 K lattice. Each film or square line is a flawless single crystal at 295 K, with the bulk's bands, and with walls that are assumed to scatter every electron diffusely. Grain boundaries, liners, surface states and confinement are left out, so the narrowest widths only show that model's limit. It's solved in the relaxation-time approximation, in which each state takes the transport time of the nearest patch of the Fermi surface in the bulk's full Boltzmann solution for scattering by phonons. A mean is over 192 evenly spread orientations, as for long grains in series. This model passed its lab check on elemental metals' films. With diffuse faces the main method differed from 16 measured rises in resistivity of thin single-crystal films, of 6 elemental metals and nearly all from one laboratory, by 39% on average (12 too low), where our limit for passing is 50%, and gave about half of the one magnet's. It differed from 12 less certain values by a factor of 1.5 on average. An earlier study of this model missed a stricter limit on more films. Lines are unchecked. No compound has a firm check. The indices count a conventional cell whose a, b and c are 5.74, 5.74 and 5.74 Å."], "members": [{"member": "(001), with the current along [110]", "r²SCAN": 19.6, "PBEsol": 21.9, "RPBE": 35.9}, {"member": "(001), with the current at right angles to [110]", "r²SCAN": 19.6, "PBEsol": 21.9, "RPBE": 35.9}, {"member": "(110), with the current along [1-10]", "r²SCAN": 16.7, "PBEsol": 19.1, "RPBE": 33.9}, {"member": "(110), with the current at right angles to [1-10]", "r²SCAN": 18.6, "PBEsol": 20.9, "RPBE": 35.4}, {"member": "(111), with the current along [10-1]", "r²SCAN": 18.0, "PBEsol": 20.2, "RPBE": 34.6}, {"member": "(111), with the current at right angles to [10-1]", "r²SCAN": 18.0, "PBEsol": 20.2, "RPBE": 34.6}], "agreement": {"margin": 0.2, "all methods": {"on_each_member's_sign": {"agree": 6, "disagree": 0}, "on_each_pair's_order": {"agree": 13, "disagree": 0, "too_close_to_tell": 2}}, "PBEsol against r²SCAN": {"on_each_member's_sign": {"agree": 6, "disagree": 0}, "on_each_pair's_order": {"agree": 13, "disagree": 0, "too_close_to_tell": 2}, "mean_difference": 2.28, "mean_absolute_difference_as_percent_of_the_mean_size": 12.4, "mean_absolute_difference_in_changes_between_members_as_percent_of_their_mean_size": 6.5}, "RPBE against r²SCAN": {"on_each_member's_sign": {"agree": 6, "disagree": 0}, "on_each_pair's_order": {"agree": 13, "disagree": 0, "too_close_to_tell": 2}, "mean_difference": 16.6, "mean_absolute_difference_as_percent_of_the_mean_size": 90.3, "mean_absolute_difference_in_changes_between_members_as_percent_of_their_mean_size": 30.2}}}]}